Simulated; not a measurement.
{"formula": "V12MnAl3", "space_group": "Pmmm", "property": "magnetocrystalline anisotropy and orbital moments", "method": {"name": "r²SCAN with spin–orbit coupling, in the projected form, by second variation, summed by tetrahedra", "program": "dft", "known_error": "On 20 ferromagnetic metals in our tests, given their measured structures and orders, it had the measured easy direction for 16 and the anisotropy constant within a factor of two for 10, but another order can reverse its sign. r²SCAN has no unique form for spins that can tilt. On 60 random magnets with small cells, in the DFT code but with smearing, older PAW data and coarser k-meshes, the spin–orbit part in its multicollinear form, which we trust less, differed from the projected form's by a median of 21%, and had the other sign for 6. In the projected form, second variation came within 10% of self-consistent runs for 56 of the 58 of those that had both."}, "notes": ["The anisotropy field is 2K/M, the magnetic hardness is √(K/μ₀M²), and the bound on the energy product is for a coercivity as large as that field.", "The anisotropy is for 0 K, and includes the dipolar energy. We haven't tested the orbital moments against measurements.", "An element's sites are numbered as they come in the structure.", "The remaining notes are on the crystal's structure and ground state.", "r²SCAN can give a metal moments that are too large, or that the real one lacks, and can choose the wrong order."], "caution": "Some of these results are doubtful; see the notes after them.", "values": {"anisotropy_constant_MJ_per_m3": 0.014, "anisotropy_energy_meV_per_magnetic_atom": 0.019, "easy_axis": "a", "hard_axis": "b", "direction_is_clear_of_the_k_point_error": true, "anisotropy_field_T": 0.18, "magnetic_hardness_parameter": 0.66, "bound_on_the_energy_product_kJ_per_m3": 8, "spin_magnetisation_T": 0.2, "orbital_moments_μB": {"spins along a": {"V1": -0.008, "V2": -0.006, "V3": -0.009, "V4": -0.007, "V5": -0.01, "Mn": 0.005}, "spins along c": {"V1": -0.008, "V2": -0.009, "V3": -0.01, "V4": -0.004, "V5": -0.011, "Mn": 0.004}}}, "structure": {"cell": {"a": 4.755, "b": 4.778, "c": 9.505}, "sites": [["V", "2i", 0.2557, 0, 0], ["V", "2j", 0.2526, 0, 0.5], ["V", "2r", 0, 0.5, 0.1204], ["V", "2r", 0, 0.5, 0.3738], ["V", "4v", 0.5, 0.256, 0.2447], ["Mn", "1f", 0.5, 0.5, 0], ["Al", "1h", 0.5, 0.5, 0.5], ["Al", "2q", 0, 0, 0.2502]], "relaxed_in": "r²SCAN", "starting_structure": "a calculated one from the Alexandria database"}, "ground_state": {"method": "r²SCAN", "program": "dft", "energy_above_hull_meV_per_atom": 77, "magnetic_order": "ferrimagnetic"}, "notes_on_the_results": {"notes": ["Spin–orbit coupling is added to the collinear state by second variation. In r²SCAN the spin moments within atomic spheres are V1 0.35, V2 0.34, V3 0.46, V4 0.22, V5 0.46, Mn −2.48 μB. The magnetic atoms are taken to be those of Mn.", "The easiest direction is a. Spins along c cost 0.0194 meV per magnetic atom more, and along b, the hardest, 0.0272. The barrier between the first two is K = 0.0144 MJ/m³, to within about 0.0066 from the k-points and how they are summed.", "In meV per magnetic atom, the energy along c less that along a is made of −0.0107 from spin–orbit coupling in second variation with smearing, +0.0178 from removing the smearing and +0.0123 from the dipolar fields between the atoms (without a sample's shape). Half the change in each element's spin–orbit energy is V −0.0460, Mn +0.0353, Al −0.0004. That splits what two elements cause together equally between them, and would add up to the first part if second order were exact. The shares leave out what removing the smearing adds, so they are at best a rough guide to which element causes the anisotropy.", "Orbital moments are means over a site's atoms, projected on orthogonalised (Löwdin) atomic orbitals, in second variation, and positive where parallel to the atom's spin.", "The elements' parts nearly cancel, so second variation may be far off a self-consistent result.", "The dipolar part is summed over the spin density of the run without spin–orbit coupling. It leaves out each atom's field on itself, taking an atom to be all the points that lie nearest to it. With touching spheres as the atoms, it would be +0.0133 meV per magnetic atom, in place of +0.0123.", "In its projected form, r²SCAN sees the spin density only along the direction that is being tested, so a tilt of the spins away from that direction has no exchange field.", "The finest k-mesh has 1,728 points. The directions' energies are summed on it by tetrahedra, which have no smearing but converge more slowly with the k-mesh. The density, the spin and orbital moments and the elements' shares have a Gaussian smearing of 0.1 eV. The PAW data and the cutoff, of 528 eV, are the defaults of the DFT code."]}, "run_times": {"this_property": ["r²SCAN single point (16 atoms, 216 k-points, spin-polarised): 50 s on 8 vCPUs (Intel Xeon).", "NumPy and SciPy, dipolar sum over the spin density: 6 s on 8 vCPUs (Intel Xeon).", "r²SCAN single point with force-theorem magnetic anisotropy, continued from the converged state (16 atoms, 216 k-points, 1,728-point k-mesh for the non-self-consistent bands, spin-polarised): 8.6 min on 8 vCPUs (Intel Xeon).", "Together these used 76 vCPU-minutes."]}}